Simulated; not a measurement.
{"property": "binding of a point defect to a dislocation", "host": "BAs", "host_structure": "zinc-blende", "dislocation": "30° Shockley partial", "burgers_vector": "1/6⟨112⟩, 1.95 Å long", "line": "⟨110⟩", "glide_plane": "{111}", "core": "B core", "form": "glide set, with its core atoms paired along the line", "defect": "Se in place of As", "series": ["Substitutes for As, and its vacancy, at the 30° Shockley partial (B core) in BAs, by defect", "Se in place of As at the dislocations of BAs, by dislocation"], "definition": "The defect's energy in the perfect crystal less that at its best place found at the core, each over the same cell without it, so that a positive value means attraction. The defect is defined by the atoms added and removed, and may take any shape. The main value has the Fermi level at the middle of each method's own gap, and on each side the charge that HSE06 makes stable there, among those found. The cores' own bands keep their filling.", "cell": "A periodic cell of 576 atoms, 13.5 Å long along the line, has two straight dislocations of opposite sign, joined by a ribbon of intrinsic stacking fault. Each lies 16 Å from the nearest other, and the cell was strained to cancel its mean stress, except along the line. The two cores are chemically unlike, and can carry opposite charges, which shifts each one's electrostatic potential. One dislocation takes the defect.", "method": "Plane-wave PAW DFT in our DFT code, at 0 K, with no vibrations or spin–orbit coupling. Every run has a cutoff of 330 eV (the middle of its fade, and below the program's default for many elements), with our DFT code's larger frozen core for As, and Gaussian smearing of 0.01 eV. r²SCAN relaxed the structures, at its own lattice. The values in HSE06 and a dielectric-dependent r²SCAN hybrid (10.7% exact exchange, which is 1/ε∞ in r²SCAN) are single points on those. Each supercell's energy follows our DFT code's search for lower electronic states, magnetic ones included. The reference is a perfect supercell of 576 atoms with the same length along the line. Forces are under 0.02 eV/Å, at the k-point (¼, ¼, ¼). Charged cells have Kumagai and Oba's correction, with r²SCAN's static permittivity (a mean of 9.4), and the two cells are aligned by the potential at the atoms farthest from the cores. A charge counts only where our own test finds its carriers bound to the defect, and not spread through the cell or along a core. A carrier that only a hybrid's own relaxation would trap is missed.", "search": "At the core the learned potential PET-MAD made 68 relaxations, from unlike sites and from random leaps. At each charge of the main search another learned potential relaxed 48 starts. DFT relaxed 14 structures: the lowest of those and some sites picked for their strain or bonding, and at other charges its own lowest and some with a bond opened. The perfect crystal was searched likewise, with 3 in DFT.", "known_errors": "This kind of calculation missed its small check against measurements. In Si, r²SCAN binds neutral O 44% and neutral B 90% more strongly than measured, and neutral Au 53% more weakly, though measurements average over sites. A weaker check of sites, mostly against images of nitride alloys, passed with 9 of 10: in eight cases in GaN, AlN and diamond (four from one experiment) r²SCAN puts the solute on the observed side of the core, as its size alone would, and in GaN it picks the dislocation that gathers more Al, but not the one that gathers more Mg. Binding energies in other hosts, and the charge levels, are unchecked. In 15 repeats, a cell with 1.8 times the atoms changed r²SCAN's binding by 0.025 eV (3%) on average, and by up to 0.08 eV (20%) for a charged dopant in GaAs. In 5, a longer line changed it by 0.016 eV (1%) on average. In 29 random cases, two searches from different seeds, one twice as wide and neither with exchanges of atoms, gave main values within 0.05 eV in 25. For a vacancy and an interstitial in SiC they differed by 0.6 and 0.7 eV (19 and 66%). In 6 cases the energy at some charge differed by over 0.1 eV, so the other charges and the levels are less sure. On 67 bindings in 14 semiconductors, r²SCAN in VASP differed by 0.024 eV (2%) on average, and at most by 0.18 eV (43%), for Cu in InP. That leaves out five in which VASP ended in another spin state, and those in which it gave no value. In 58 tests of r²SCAN, PBEsol and RPBE on small cells, these settings gave forces within 0.5% of those at 600 eV with the default cores.", "doubts": ["A charged defect's binding here includes the electrostatic potential of a charged line, which depends on the distance to the other core, and in a real crystal on its screening.", "Some of these results are doubtful; see the notes after them."], "charge": {"at_the_core": 1, "in_the_perfect_crystal": 1}, "binding_energy_eV": {"r²SCAN": 0.53, "HSE06": 0.52, "dielectric-dependent r²SCAN hybrid": 0.54}, "agreement": "All find attraction. They span 0.02 eV, or 4% of their mean size.", "by_charge": {"+1": {"r²SCAN at the core": "4 B at 2.15–2.33 Å, 0.0 μB", "r²SCAN in the perfect crystal": "4 B at 2.12 Å, 0.0 μB", "binding_eV": {"r²SCAN": 0.53, "HSE06": 0.52}}, "0": {"r²SCAN at the core": "changes the other dislocation's bonds, probably by passing carriers to it", "r²SCAN in the perfect crystal": "leaves electrons in a band"}, "−1": {"r²SCAN at the core": "changes the other dislocation's bonds, probably by passing carriers to it", "r²SCAN in the perfect crystal": "leaves electrons in a band"}}, "charge_levels": {"about": "Transitions between the charges that count, in eV above the perfect crystal's valence edge, so with no shallow, hydrogen-like ones. HSE06 has only the charges that r²SCAN makes stable, or nearly so, in or near its gap, at the core or in the crystal. The core's are given only within the window in which the clean core stays neutral, as judged by the clean array's bands and by opening a bond to trap two carriers.", "r²SCAN": {"crystal's_gap": 1.4, "in_the_perfect_crystal": "none found", "window": [0.11, 0.7], "at_the_core": "none found", "binding_eV_with_the_Fermi_level_at_the_window's_ends": [0.53, 0.53]}, "HSE06": {"crystal's_gap": 1.84, "in_the_perfect_crystal": "none found", "window": [0.12, 1.16], "at_the_core": "none found", "binding_eV_with_the_Fermi_level_at_the_window's_ends": [0.52, 0.52]}}, "by_place": {"about": "r²SCAN's binding at each unlike place that it relaxed, with the charge +1 there and in the perfect crystal.", "columns": ["x from the core's middle (Å)", "y", "the clean site's volume (% over the crystal's)", "nearest atoms", "binding (eV)"], "rows": [[-1.6, -0.4, 12.3, "4 B at 2.15–2.33 Å", 0.53], [1.8, -0.4, 12.7, "4 B at 2.15–2.31 Å", 0.52], [0.1, 2.4, 0.8, "4 B at 2.05–2.20 Å", 0.5], [-1.7, -0.4, 0.2, "4 B at 2.04–2.17 Å", 0.5], [-0.9, 5.2, -3.6, "4 B at 2.03–2.12 Å", 0.24], [6.9, 7.9, 0.0, "4 B at 2.11–2.13 Å", 0.02, "between the dislocations"]]}, "structures_in_r²SCAN": {"about": "Of the main states. Atoms are given in Å from the guest, with z along the line, and at the core y normal to {111}. The crystal's nearest neighbours are 2.07 Å apart. A Löwdin charge depends on its basis, and suits only a comparison of the two places.", "clean_core": {"period_ang": 6.77, "in_6.77_ang_of_line": {"rings_of_3_4_5_or_7_atoms": {"5": 3}, "atoms_without_their_four_usual_neighbours": {"B bonded to 3 As and 1 B": 2}}, "shortest_and_longest_bonds_ang": {"B–As": [2.0, 2.19], "B–B": [1.82, 1.82]}, "least_and_greatest_bond_angle_deg": [87, 130]}, "at_the_core": {"ang_from_the_core's_middle": 1.6, "side": "level with its middle", "clean_site's_Voronoi_volume_percent_over_the_crystal's": 12.3, "clean_site's_neighbours": {"B": 4}, "electron's_potential_energy_at_the_clean_site_over_the_far_atoms'_eV": 0.41, "nearest_atoms": "4 B at 2.15–2.33 Å", "ang_off_its_site": 0.04, "host_atoms_that_moved_over_0.3_bonds": 0, "Lowdin_charge_e": 0.54, "moment_added_to_the_cell_muB": 0.0, "charge_correction_eV": 0.09, "atoms": ["Se 0.00 0.00 0.00", "B 0.12 -2.11 0.36", "B -1.06 0.67 1.75", "B -1.16 0.68 -1.68", "B 1.81 0.91 -1.15", "As 1.19 -2.75 -1.25", "As -0.11 -0.01 -3.30", "As 1.70 2.82 -0.34", "As -1.85 -2.80 0.30", "As -1.17 2.73 1.61", "As -3.04 -0.05 -1.58", "B 1.67 0.87 -2.92", "As -2.99 -0.06 1.78", "As -0.11 -0.02 3.49", "As -1.19 2.76 -1.77", "As 3.49 -0.04 -0.63", "B 0.10 -2.07 -3.02", "As 1.18 -2.74 2.16"]}, "in_the_perfect_crystal": {"nearest_atoms": "4 B at 2.12 Å", "ang_off_its_site": 0.0, "host_atoms_that_moved_over_0.3_bonds": 0, "Lowdin_charge_e": 0.71, "moment_added_to_the_cell_muB": 0.0, "charge_correction_eV": 0.1, "atoms": ["Se 0.00 0.00 0.00", "B 0.00 -2.12 0.00", "B -1.00 0.71 -1.73", "B 2.00 0.71 0.00", "B -1.00 0.71 1.73", "As 0.98 -2.77 1.70", "As 0.01 -0.01 -3.39", "As 0.98 -2.77 -1.70", "As -0.98 2.78 -1.69", "As -1.97 -2.77 0.00", "As 0.01 -0.01 3.39", "As -2.94 -0.01 -1.69", "As 2.94 -0.01 1.70", "As -0.98 2.78 1.69", "As -2.94 -0.01 1.69", "As 2.94 -0.01 -1.70", "As 1.95 2.78 0.00"]}}, "notes_on_the_results": {"doubts": ["In r²SCAN the clean cell would itself take up charge at that Fermi level, so the neutral line isn't the true reference there."]}, "run_times": ["r²SCAN relaxation of the host alone in the dipole's cell, with a search for lower electronic states, in our DFT code (576 atoms): 33 s on one H100.", "a search of a defect's sites and shapes, with the learned potential PET-MAD, 2 runs (576 atoms): 175 to 308 s each on 16 vCPUs (AMD EPYC, AMD EPYC 9755).", "r²SCAN relaxation of the defect in the dipole's cell, with a search for lower electronic states, in our DFT code, 14 runs (576 atoms): 23 to 50 s each on one H100.", "relaxations with a learned potential, and not DFT, 6 runs (576 atoms): 4 to 8 s each on one shared H100.", "HSE06 single point of the defect in the dipole's cell, with a search for lower electronic states, in our DFT code (576 atoms): 40 s on one H100.", "HSE06 single point of the host alone in the dipole's cell, with a search for lower electronic states, in our DFT code (576 atoms): 39 s on one H100.", "r²SCAN relaxation of carriers that the clean core traps, in the dipole's cell, with a search for lower electronic states, in our DFT code, 2 runs (576 atoms): 32 to 42 s each on one H100.", "dielectric-dependent r²SCAN hybrid single point of the defect in the dipole's cell, with a search for lower electronic states, in our DFT code (576 atoms): 55 s on one H100.", "dielectric-dependent r²SCAN hybrid single point of the host alone in the dipole's cell, with a search for lower electronic states, in our DFT code (576 atoms): 48 s on one H100.", "r²SCAN relaxation of the host alone in the perfect supercell, with a search for lower electronic states, in our DFT code (576 atoms): 20 s on one H100.", "r²SCAN relaxation of the defect in the perfect supercell, with a search for lower electronic states, in our DFT code, 3 runs (576 atoms): 24 to 43 s each on one H100.", "HSE06 single point of the defect in the perfect supercell, with a search for lower electronic states, in our DFT code (576 atoms): 41 s on one H100.", "HSE06 single point of the host alone in the perfect supercell, with a search for lower electronic states, in our DFT code (576 atoms): 38 s on one H100.", "dielectric-dependent r²SCAN hybrid single point of the defect in the perfect supercell, with a search for lower electronic states, in our DFT code (576 atoms): 54 s on one H100.", "dielectric-dependent r²SCAN hybrid single point of the host alone in the perfect supercell, with a search for lower electronic states, in our DFT code (576 atoms): 47 s on one H100."]}